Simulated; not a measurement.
{"subject": "A step of wet etching: the Si–O bond of Si(OH)F₂–OH, attacked in water by HF₂⁻ with NH₄⁺, with 3 further water molecules", "context": "The molecule can be a dissolved product of etching. The etchant is met in buffered HF. Clusters and etchants are crossed systematically, so this needn't be a workable etch, and one step's rate isn't a film's etch rate.", "cluster_smiles": "O[Si:1](F)(F)[OH:2]", "etchant_smiles": "[F-:3].F.[NH4+]", "numbered_atoms": "1 is the centre, 2 leaves it, and 3 or an atom like it attacks. Protons on N, O, S and halogens are free to move, so the names are of the starting forms.", "total_charge": 0, "method": {"search": "A learned potential (OrbMol-v2), with a correction for the solvent that we fitted to DFT, searched at random for the complexes, intermediates and saddles, with protons passing directly or by way of the other molecules. It kept only paths on which the named etchant breaks the named bond, though a water may bind the centre too, and which leave the cluster's other bonds whole. So an attack by another of the molecules, on another bond or on a capping group may be faster. Most of that search ran on a quicker network that we taught to copy the potential, which then refined the lowest. All structures are closed shells, so no path by way of radicals, or of the solid's own electrons and holes, was searched.", "structures_and_vibrations": "B3LYP-D4 in PySCF, in a C-PCM continuum of water with SMD's radii (but at least 2 Å for metals), then converged the lowest candidates, followed each saddle downhill to both its ends by relaxations in short steps, and gave the vibrations, by differences of its forces. Its basis is def2-SVP on H to F, and def2-TZVP on heavier atoms without the main groups' f functions, with diffuse functions on N, chalcogens and halogens. Every structure, vibration and energy here is from DFT or beyond. ", "energies": "Final energies are single points by PySCF, in the def2-TZVPD basis with density fitting, in SMD's continuum of water at 25 °C, with SMD18's radii for Br and I and at least 2 Å for each metal. Elements past Kr have def2's scalar-relativistic core potentials, and there is no other relativity, no spin–orbit coupling and no counterpoise correction. The second continuum is C-PCM, with 1.2 times the van der Waals radii (1.32 Å for H, and at least 2.4 Å for metals) and no surface tensions. The values in a vacuum are on the same structures. There most ions with two or more negative charges don't bind their last electrons, which only the basis holds in. CCSD(T) is a composite estimate of its basis limit in a vacuum, with ωB97M-V's solvation energy added: Hartree–Fock in quadruple zeta, MP2's correlation extrapolated from triple and quadruple zeta (both by PySCF), and Psi4's DLPNO-CCSD(T) less its local MP2 in triple zeta, with its normal cut-offs, but for a tight one on pairs and looser ones on triples. The bases are jun-cc-pV(n+d)Z for H, B to F and Al to Cl, cc-pwCVnZ for the d block, and aug-cc-pwCVnZ less its highest diffuse shell for the heavier p block, with core potentials from Cu on. The d block's outer cores and the heavier p block's d shells are correlated, and other cores are frozen. On 14 small reactions of ours, the local approximation was 0.014 eV (0.6% of their mean size) from canonical CCSD(T) on average, and at most 0.04 eV (3%), and bound every complex a little too weakly.", "charges_and_bond_orders": "Charges, Wiberg's bond orders (both in intrinsic atomic orbitals) and frontier levels are ωB97M-V's in SMD. Atoms are numbered by their lines in that point's own structure, and angles are in degrees.", "free_energies": "A free energy adds to each method's energy the zero-point and thermal terms of a rigid rotor and harmonic oscillator, with Grimme's free-rotor entropy for soft modes, at 1 mol/L. Each state is the lowest arrangement that was found for it, with no symmetry number or entropy of conformers, so values are for one bond. Changes of conformer and of hydrogen bonds, the moves of protons away from an intermediate's centre or within the reactants' and products' complexes, and a metal's uptake of water are all taken to be fast.", "barriers_and_rates": "The barrier is the largest rise in free energy along the path, from the separate reactants, their complex, or any intermediate that is reached before that rise's top. B3LYP-D4, with estimated thermal terms, judges which minima off the path are so reached. But where such a minimum seemed deep enough to raise the barrier, and its way in lay within about 30 kJ/mol of that top, ωB97M-V at 25 °C settles it for all methods. Every method's barrier is along the path that is lowest by ωB97M-V, which needn't be its own lowest. Rates are Eyring's, with no tunnelling or recrossing. The continuum is that of pure water at 25 °C at every temperature, which is a rough stand-in for a hot or concentrated bath, and its own entropy is counted in the energy. Bringing molecules together costs a gas's entropy here, so a barrier from the separate reactants probably grows too fast with temperature, by roughly 15 kJ/mol in 100 K, and these rates give no reliable activation energy."}, "known_errors": "These calculations missed their check against measurements, in every method. On 31 measured rates of molecules in water, ωB97M-V's barriers are 13 kJ/mol (17%) off on average, which is over a hundredfold in rate. It orders 49 of 53 clearly different pairs of molecules' rates rightly, but its differences are about as far off as the measured ones are large. Against 19 etch rates of Si, Ge and their compounds, each taken as one site's barrier, it's 27 kJ/mol (30%) off, and orders only 16 of 21 clear pairs rightly, so it doesn't predict selectivities. Its 22 activation energies are 30 kJ/mol (51%) too low on average. No molecule tested an oxidation, fluoride's attack on Si, or any bond of Si or Ge but Si–O, and nothing tested HfO₂, ZrO₂, a low-k film or any III–V compound but AlN. For Si–O bonds, ωB97M-V's barriers are 13 kJ/mol (19%) too high on average for four methylsiloxanes with H₃O⁺ and OH⁻, but 30 (30%) too low against six etch rates of silica. In our own tests, three new searches in place of the one, with an earlier and less thorough way of following them up, moved 102 barriers by 4 kJ/mol (6%) on average, 13 of them by over 10, and by at most 26. Converging and vibrating the structures again in a triple-zeta basis on every atom moved 21 smaller cases' barriers by 1.2 kJ/mol (1.4%) on average, and by at most 4. The forces leave out the grid's response. Adding it, on a finer grid, moved 34 structures' free energies by 0.3 kJ/mol on average (0.4% of a typical barrier), and by at most 3.", "separate_reactants": {"about": "The zero of every level is the cluster alone at 1 mol/L, and the etchant together with its waters at 1 mol/L, each in the continuum. That leaves out the coming together of HF₂⁻ and NH₄⁺ from a dilute bath, whose free energy is +11 kJ/mol by ωB97M-V at 1 mol/L, from three waters round each.", "cluster": {"centre": "Si2", "centre's_charge": 2.09, "centre's_neighbours": [{"atoms": "Si2–O3", "group": "OH, which leaves", "length_ang": 1.606, "bond_order": 0.8, "charge": -0.91, "hydrogen_bonds_accepted": 0}, {"atoms": "Si2–O1", "group": "OH", "length_ang": 1.606, "bond_order": 0.8, "charge": -0.91, "hydrogen_bonds_accepted": 0, "angle_from_the_leaving_atom": 106}, {"atoms": "Si2–F4", "group": "F", "length_ang": 1.599, "bond_order": 0.64, "charge": -0.58, "hydrogen_bonds_accepted": 0, "angle_from_the_leaving_atom": 112}, {"atoms": "Si2–F5", "group": "F", "length_ang": 1.599, "bond_order": 0.64, "charge": -0.58, "hydrogen_bonds_accepted": 0, "angle_from_the_leaving_atom": 112}], "highest_filled_eV": -12.436, "lowest_empty_eV": 0.574}, "etchant_with_its_waters": {"molecules": "HF₂⁻ + NH₄⁺ + 3 H₂O", "highest_filled_eV": -11.541}}, "mechanism": "associative: the centre takes a new group, and the bond breaks afterwards", "lowest_path_found": [{"point": "the reactants' complex", "molecules": "SiH₂O₂F₂ + HF₂⁻ + NH₄⁺ + 3 H₂O", "free_energy_at_25_C_kJ_per_mol": {"ωB97M-V": 11.9, "PBE0-D3(BJ)": 3.8, "r²SCAN-D4": 2.5, "LC-ωPBE-D3(BJ)": 11.8, "CCSD(T)": 13.1, "ωB97M-V in C-PCM": 8.9}, "energy_without_thermal_terms_by_ωB97M-V_kJ_per_mol": -50.0, "centre": "Si2", "centre's_charge": 2.06, "centre's_neighbours": [{"atoms": "Si2–O5", "group": "OH, which leaves", "length_ang": 1.601, "bond_order": 0.83, "charge": -0.94, "hydrogen_bonds_accepted": 0}, {"atoms": "Si2–O1", "group": "OH", "length_ang": 1.604, "bond_order": 0.81, "charge": -0.93, "hydrogen_bonds_accepted": 1, "angle_from_the_leaving_atom": 117}, {"atoms": "Si2–F3", "group": "F", "length_ang": 1.603, "bond_order": 0.63, "charge": -0.58, "hydrogen_bonds_accepted": 0, "angle_from_the_leaving_atom": 107}, {"atoms": "Si2–F4", "group": "F", "length_ang": 1.605, "bond_order": 0.62, "charge": -0.59, "hydrogen_bonds_accepted": 0, "angle_from_the_leaving_atom": 111}]}, {"point": "saddle 1", "what": "Between the two ends of its descents, Si2–F6 forms and H14 moves from F6 to F7.", "unstable_mode_per_cm": "153i", "that_mode_mostly_changes": ["Si2–F6"], "free_energy_at_25_C_kJ_per_mol": {"ωB97M-V": 25.8, "PBE0-D3(BJ)": 31.7, "r²SCAN-D4": 22.8, "LC-ωPBE-D3(BJ)": 33.1, "CCSD(T)": 30.3, "ωB97M-V in C-PCM": 28.6}, "energy_without_thermal_terms_by_ωB97M-V_kJ_per_mol": -37.0, "centre": "Si2", "centre's_charge": 2.01, "centre's_neighbours": [{"atoms": "Si2–O5", "group": "OH, which leaves", "length_ang": 1.62, "bond_order": 0.79, "charge": -0.93, "hydrogen_bonds_accepted": 0}, {"atoms": "Si2–O1", "group": "OH", "length_ang": 1.619, "bond_order": 0.79, "charge": -0.93, "hydrogen_bonds_accepted": 0, "angle_from_the_leaving_atom": 122}, {"atoms": "Si2–F3", "group": "F", "length_ang": 1.615, "bond_order": 0.61, "charge": -0.59, "hydrogen_bonds_accepted": 0, "angle_from_the_leaving_atom": 116}, {"atoms": "Si2–F4", "group": "F", "length_ang": 1.639, "bond_order": 0.57, "charge": -0.62, "hydrogen_bonds_accepted": 0, "angle_from_the_leaving_atom": 98}, {"atoms": "Si2–F6", "group": "F", "length_ang": 2.253, "bond_order": 0.19, "charge": -0.6, "hydrogen_bonds_accepted": 2, "angle_from_the_leaving_atom": 85}], "other_changing_bonds": [{"atoms": "F6–H14", "length_ang": 1.307, "bond_order": 0.28}, {"atoms": "F7–H14", "length_ang": 1.027, "bond_order": 0.54}]}, {"point": "intermediate 1", "what": "an adduct", "molecules": "SiH₂O₂F₃⁻ + HF + NH₄⁺ + 3 H₂O", "free_energy_at_25_C_kJ_per_mol": {"ωB97M-V": -6.6, "PBE0-D3(BJ)": -7.4, "r²SCAN-D4": -14.2, "LC-ωPBE-D3(BJ)": -6.6, "CCSD(T)": -3.6, "ωB97M-V in C-PCM": -6.1}, "energy_without_thermal_terms_by_ωB97M-V_kJ_per_mol": -70.8, "centre": "Si2", "centre's_charge": 2.01, "centre's_neighbours": [{"atoms": "Si2–O5", "group": "OH, which leaves", "length_ang": 1.674, "bond_order": 0.68, "charge": -0.89, "hydrogen_bonds_accepted": 1}, {"atoms": "Si2–O1", "group": "OH", "length_ang": 1.672, "bond_order": 0.69, "charge": -0.88, "hydrogen_bonds_accepted": 1, "angle_from_the_leaving_atom": 123}, {"atoms": "Si2–F3", "group": "F", "length_ang": 1.706, "bond_order": 0.51, "charge": -0.65, "hydrogen_bonds_accepted": 0, "angle_from_the_leaving_atom": 92}, {"atoms": "Si2–F4", "group": "F", "length_ang": 1.639, "bond_order": 0.59, "charge": -0.6, "hydrogen_bonds_accepted": 0, "angle_from_the_leaving_atom": 118}, {"atoms": "Si2–F7", "group": "F", "length_ang": 1.71, "bond_order": 0.48, "charge": -0.62, "hydrogen_bonds_accepted": 1, "angle_from_the_leaving_atom": 89}]}, {"point": "saddle 2", "what": "Between the two ends of its descents, H19 moves from O9 to O5.", "unstable_mode_per_cm": "417i", "that_mode_mostly_changes": ["O9–H19", "O5–H19"], "free_energy_at_25_C_kJ_per_mol": {"ωB97M-V": 8.5, "PBE0-D3(BJ)": 3.3, "r²SCAN-D4": -6.5, "LC-ωPBE-D3(BJ)": 5.1, "CCSD(T)": 14.1, "ωB97M-V in C-PCM": 10.4}, "energy_without_thermal_terms_by_ωB97M-V_kJ_per_mol": -55.3, "note": "By ωB97M-V, with the thermal terms, it lies under a neighbouring minimum, and so is no barrier from that side.", "centre": "Si2", "centre's_charge": 2.02, "centre's_neighbours": [{"atoms": "Si2–O5", "group": "OH₂, which leaves", "length_ang": 1.704, "bond_order": 0.6, "charge": -0.78, "hydrogen_bonds_accepted": 0}, {"atoms": "Si2–O1", "group": "OH", "length_ang": 1.669, "bond_order": 0.69, "charge": -0.89, "hydrogen_bonds_accepted": 1, "angle_from_the_leaving_atom": 122}, {"atoms": "Si2–F3", "group": "F", "length_ang": 1.693, "bond_order": 0.52, "charge": -0.65, "hydrogen_bonds_accepted": 0, "angle_from_the_leaving_atom": 89}, {"atoms": "Si2–F4", "group": "F", "length_ang": 1.635, "bond_order": 0.6, "charge": -0.6, "hydrogen_bonds_accepted": 0, "angle_from_the_leaving_atom": 118}, {"atoms": "Si2–F6", "group": "F", "length_ang": 1.684, "bond_order": 0.51, "charge": -0.65, "hydrogen_bonds_accepted": 0, "angle_from_the_leaving_atom": 89}], "other_changing_bonds": [{"atoms": "O5–H19", "length_ang": 1.154, "bond_order": 0.46}, {"atoms": "O9–H19", "length_ang": 1.266, "bond_order": 0.36}]}, {"point": "intermediate 2", "what": "an adduct", "molecules": "SiH₃O₂F₃ + F⁻ + NH₄⁺ + 3 H₂O", "free_energy_at_25_C_kJ_per_mol": {"ωB97M-V": 11.5, "PBE0-D3(BJ)": 6.9, "r²SCAN-D4": -2.2, "LC-ωPBE-D3(BJ)": 8.8, "CCSD(T)": 16.1, "ωB97M-V in C-PCM": 13.1}, "energy_without_thermal_terms_by_ωB97M-V_kJ_per_mol": -56.5, "centre": "Si2", "centre's_charge": 2.03, "centre's_neighbours": [{"atoms": "Si2–O5", "group": "OH₂, which leaves", "length_ang": 1.716, "bond_order": 0.58, "charge": -0.75, "hydrogen_bonds_accepted": 0}, {"atoms": "Si2–O1", "group": "OH", "length_ang": 1.666, "bond_order": 0.7, "charge": -0.89, "hydrogen_bonds_accepted": 1, "angle_from_the_leaving_atom": 121}, {"atoms": "Si2–F3", "group": "F", "length_ang": 1.688, "bond_order": 0.52, "charge": -0.65, "hydrogen_bonds_accepted": 0, "angle_from_the_leaving_atom": 88}, {"atoms": "Si2–F4", "group": "F", "length_ang": 1.633, "bond_order": 0.6, "charge": -0.6, "hydrogen_bonds_accepted": 0, "angle_from_the_leaving_atom": 118}, {"atoms": "Si2–F6", "group": "F", "length_ang": 1.68, "bond_order": 0.52, "charge": -0.65, "hydrogen_bonds_accepted": 0, "angle_from_the_leaving_atom": 88}]}, {"point": "saddle 3", "what": "Between the two ends of its descents, Si2–O5 breaks.", "unstable_mode_per_cm": "58i", "that_mode_mostly_changes": ["Si2–O5"], "free_energy_at_25_C_kJ_per_mol": {"ωB97M-V": 26.7, "PBE0-D3(BJ)": 29.6, "r²SCAN-D4": 21.3, "LC-ωPBE-D3(BJ)": 34.6, "CCSD(T)": 26.6, "ωB97M-V in C-PCM": 26.6}, "energy_without_thermal_terms_by_ωB97M-V_kJ_per_mol": -35.5, "centre": "Si2", "centre's_charge": 2.09, "centre's_neighbours": [{"atoms": "Si2–O5", "group": "OH₂, which leaves", "length_ang": 2.772, "bond_order": 0.09, "charge": -0.82, "hydrogen_bonds_accepted": 0}, {"atoms": "Si2–O1", "group": "OH", "length_ang": 1.577, "bond_order": 0.89, "charge": -0.96, "hydrogen_bonds_accepted": 0, "angle_from_the_leaving_atom": 83}, {"atoms": "Si2–F3", "group": "F", "length_ang": 1.61, "bond_order": 0.62, "charge": -0.59, "hydrogen_bonds_accepted": 0, "angle_from_the_leaving_atom": 169}, {"atoms": "Si2–F4", "group": "F", "length_ang": 1.594, "bond_order": 0.64, "charge": -0.58, "hydrogen_bonds_accepted": 0, "angle_from_the_leaving_atom": 73}, {"atoms": "Si2–F7", "group": "F", "length_ang": 1.594, "bond_order": 0.64, "charge": -0.58, "hydrogen_bonds_accepted": 0, "angle_from_the_leaving_atom": 73}]}, {"point": "the products' complex", "molecules": "SiHOF₄⁻ + NH₄⁺ + 4 H₂O", "free_energy_at_25_C_kJ_per_mol": {"ωB97M-V": -22.4, "PBE0-D3(BJ)": -17.2, "r²SCAN-D4": -23.6, "LC-ωPBE-D3(BJ)": -16.1, "CCSD(T)": -24.0, "ωB97M-V in C-PCM": -22.2}, "energy_without_thermal_terms_by_ωB97M-V_kJ_per_mol": -89.3, "centre": "Si2", "centre's_charge": 2.04, "centre's_neighbours": [{"atoms": "Si2–O5", "group": "OH₂, which leaves", "length_ang": 3.821, "bond_order": 0, "charge": -0.79, "hydrogen_bonds_accepted": 1}, {"atoms": "Si2–O1", "group": "OH", "length_ang": 1.65, "bond_order": 0.72, "charge": -0.91, "hydrogen_bonds_accepted": 1}, {"atoms": "Si2–F3", "group": "F", "length_ang": 1.725, "bond_order": 0.48, "charge": -0.63, "hydrogen_bonds_accepted": 1}, {"atoms": "Si2–F4", "group": "F", "length_ang": 1.64, "bond_order": 0.59, "charge": -0.61, "hydrogen_bonds_accepted": 0}, {"atoms": "Si2–F6", "group": "F", "length_ang": 1.682, "bond_order": 0.53, "charge": -0.65, "hydrogen_bonds_accepted": 0}, {"atoms": "Si2–F7", "group": "F", "length_ang": 1.637, "bond_order": 0.59, "charge": -0.6, "hydrogen_bonds_accepted": 0}]}], "barrier": {"at_25_C_kJ_per_mol": {"ωB97M-V": 33.3, "PBE0-D3(BJ)": 37.0, "r²SCAN-D4": 35.5, "LC-ωPBE-D3(BJ)": 41.2, "CCSD(T)": 30.3, "ωB97M-V in C-PCM": 32.7}, "range_over_the_methods_kJ_per_mol": 10.9, "that_range_as_percent_of_ωB97M-V's_barrier": 33, "by_ωB97M-V_it_runs": "from intermediate 1 to saddle 3", "its_parts_by_ωB97M-V_kJ_per_mol": {"energy_in_a_vacuum": 66.8, "the_continuum": -31.5, "zero_point_energy": -0.5, "thermal_enthalpy": 1.8, "minus_T_times_entropy": -3.4}, "the_same_rise_by_the_structures'_B3LYP-D4_kJ_per_mol": 33.3}, "rates": [{"celsius": 25, "barrier_by_ωB97M-V_kJ_per_mol": 33.3, "log10_of_the_rate_per_second_with_1_mol_per_L_of_etchant_with_its_parts_together": {"ωB97M-V": 7.0, "PBE0-D3(BJ)": 6.3, "r²SCAN-D4": 6.6, "LC-ωPBE-D3(BJ)": 5.6, "CCSD(T)": 7.5, "ωB97M-V in C-PCM": 7.1}}, {"celsius": 80, "barrier_by_ωB97M-V_kJ_per_mol": 36.5, "log10_of_the_rate_per_second_with_1_mol_per_L_of_etchant_with_its_parts_together": {"ωB97M-V": 7.5, "PBE0-D3(BJ)": 6.7, "r²SCAN-D4": 7.7, "LC-ωPBE-D3(BJ)": 6.3, "CCSD(T)": 6.9, "ωB97M-V in C-PCM": 7.1}}], "net_reaction": {"about": "That bond's reaction with the neutral reagent, between separate molecules in the continuum with no explicit water, each at 1 mol/L but for water, which is pure. Against eight measured equilibria, ωB97M-V's net reactions are 28 kJ/mol (109%) too favourable for the four in which HF replaces a borate's OH, and 6 (47%) off on average for the rest. Against the NBS tables (Wagman et al., J. Phys. Chem. Ref. Data 11, Suppl. 2, 1982), ωB97M-V in SMD hydrates a lone HF 14 kJ/mol (43%) too weakly, and a water 4 kJ/mol (16%) too strongly, which by itself makes the side with HF too high.", "smiles": "F + O[Si](O)(F)F >> O + O[Si](F)(F)F", "free_energy_at_25_C_kJ_per_mol": {"ωB97M-V": -19.9, "PBE0-D3(BJ)": -18.9, "r²SCAN-D4": -22.8, "LC-ωPBE-D3(BJ)": -18.0, "CCSD(T)": -22.4, "ωB97M-V in C-PCM": -17.2}, "energy_without_thermal_terms_by_ωB97M-V_kJ_per_mol": -29.2}, "other_saddles_or_held_points": {"about": "These are the structures' own B3LYP-D4 energies, with no thermal terms, above the reactants' complex. None is on the paths above.", "list": [{"between": ["the products' complex", "an adduct"], "is_a_saddle": true, "energy_kJ_per_mol": 7.0, "changing_bonds_ang": ["Si–O 2.93"]}, {"between": ["an adduct", "an adduct"], "is_a_saddle": true, "energy_kJ_per_mol": 26.1, "changing_bonds_ang": ["O–H 1.48", "O–H 1.05", "O–H 1.24", "O–H 1.18"]}, {"between": ["the products' complex", "intermediate 1"], "is_a_saddle": true, "energy_kJ_per_mol": 33.9, "changing_bonds_ang": ["Si–O 2.20"]}, {"between": ["intermediate 1", "an adduct"], "is_a_saddle": true, "energy_kJ_per_mol": 36.9, "changing_bonds_ang": ["Si–F 2.29", "F–H 1.10", "O–H 1.26"]}, {"between": ["intermediate 1", "an adduct"], "is_a_saddle": true, "energy_kJ_per_mol": 41.8, "changing_bonds_ang": ["Si–F 2.21", "F–H 1.08", "O–H 1.28"]}, {"between": ["intermediate 1", "an adduct"], "is_a_saddle": true, "energy_kJ_per_mol": 42.3, "changing_bonds_ang": ["Si–F 2.29", "F–H 1.19", "O–H 1.16", "O–H 1.03", "O–H 1.55"]}]}, "starts_in_the_search": 9405, "series": ["Si–OH, with OH or F on the centre, in which what changes is the number of F groups on the centre", "Si(OH)F₂–OH with each etchant"], "structures_ang": {"the separate cluster": ["O 0.055 1.149 -0.983", "Si -0.096 0.006 0.135", "O 0.892 -1.186 -0.295", "F 0.244 0.556 1.598", "F -1.608 -0.497 0.266", "H -0.466 1.967 -0.954", "H 0.980 -1.995 0.233"], "the reactants' complex": ["O 1.811 0.176 0.425", "Si 2.234 1.305 -0.633", "F 3.822 1.329 -0.854", "F 1.938 2.711 0.080", "O 1.572 1.235 -2.089", "F -0.814 0.397 -2.311", "F -0.615 -1.923 -2.298", "N -2.041 1.300 -0.057", "O -0.654 -2.304 2.072", "O 1.024 -2.203 -0.106", "O -0.386 0.457 2.079", "H 1.537 -0.777 0.159", "H 0.621 0.927 -2.203", "H -0.721 -0.896 -2.319", "H -1.469 1.029 0.776", "H -2.983 0.903 0.028", "H -1.587 0.946 -0.934", "H -2.116 2.323 -0.101", "H -1.568 -2.550 1.862", "H -0.669 -1.326 2.185", "H 0.459 -2.177 -0.907", "H 0.395 -2.343 0.646", "H 0.485 0.465 1.621", "H -0.276 0.994 2.879"], "saddle 1": ["O 2.157 -0.434 -0.626", "Si 1.574 0.747 -1.566", "F 1.157 0.328 -3.069", "F 2.998 1.450 -1.972", "O 0.838 2.057 -0.959", "F -0.402 -0.274 -1.206", "F -2.536 0.606 -1.551", "N -0.028 0.514 2.309", "O -1.500 2.121 0.474", "O -0.975 -2.826 -0.706", "O 0.771 -1.945 1.170", "H 1.581 -0.982 -0.039", "H -0.026 2.014 -0.486", "H -1.593 0.215 -1.432", "H -0.512 0.391 3.205", "H 0.840 1.037 2.472", "H -0.633 1.058 1.657", "H 0.209 -0.421 1.906", "H -2.150 1.733 -0.148", "H -1.831 3.003 0.701", "H -0.790 -1.917 -1.041", "H -0.593 -3.425 -1.366", "H 0.140 -2.463 0.610", "H 1.304 -2.587 1.662"], "intermediate 1": ["O 2.211 -0.157 -1.432", "Si 0.742 -0.209 -2.227", "F 1.329 -1.354 -3.347", "F 0.476 0.849 -3.450", "O -0.512 -1.221 -1.771", "F -1.116 1.795 2.685", "F 0.154 0.954 -1.121", "N -2.227 1.373 0.234", "O 0.235 -0.111 2.440", "O -1.216 -1.645 0.840", "O 2.476 0.544 1.188", "H 2.885 -0.754 -1.789", "H 1.089 0.124 1.966", "H -2.802 0.524 0.270", "H -1.401 1.202 -0.371", "H -2.786 2.144 -0.146", "H -0.966 -1.504 -0.106", "H -1.893 1.610 1.198", "H -0.524 -2.069 -2.239", "H -0.438 0.880 2.584", "H -1.093 -2.594 0.997", "H -0.275 -0.725 1.831", "H 2.411 0.285 0.234", "H 3.241 0.060 1.533"], "saddle 2": ["O 1.715 -1.190 -0.864", "Si 0.817 -0.313 -1.965", "F -0.069 -1.677 -2.435", "F 1.350 -0.132 -3.501", "O -0.639 0.452 -1.524", "F 1.640 1.083 -1.509", "F -0.346 1.107 2.117", "N 2.072 0.164 1.606", "O -0.815 2.316 0.004", "O -2.727 -0.849 -0.792", "O -1.906 -0.970 1.780", "H 1.490 -2.131 -0.812", "H -0.611 1.882 0.913", "H -1.298 -0.195 1.930", "H 2.015 -0.390 0.725", "H 1.112 0.549 1.845", "H 2.733 0.937 1.477", "H 2.408 -0.433 2.368", "H -0.681 1.377 -0.835", "H -0.136 2.993 -0.146", "H -2.465 -0.965 0.162", "H -2.821 -1.747 -1.147", "H -1.472 -0.115 -1.351", "H -1.364 -1.755 1.955"], "intermediate 2": ["O 1.747 -1.186 -0.905", "Si 0.836 -0.313 -1.991", "F -0.057 -1.667 -2.459", "F 1.349 -0.114 -3.529", "O -0.638 0.431 -1.524", "F 1.633 1.093 -1.531", "F -0.336 1.049 2.135", "N 2.075 0.157 1.590", "O -0.813 2.356 0.027", "O -2.672 -0.853 -0.784", "O -1.995 -0.926 1.808", "H 1.534 -2.130 -0.855", "H -0.611 1.904 0.911", "H -1.340 -0.186 1.957", "H 2.030 -0.392 0.706", "H 1.105 0.519 1.838", "H 2.718 0.946 1.463", "H 2.430 -0.438 2.345", "H -0.661 1.303 -0.908", "H -0.132 3.035 -0.094", "H -2.455 -0.951 0.188", "H -2.740 -1.755 -1.133", "H -1.482 -0.145 -1.310", "H -1.526 -1.737 2.056"], "saddle 3": ["O 0.413 -1.408 2.065", "Si 1.483 -2.441 1.543", "F 1.736 -3.508 2.721", "F 2.959 -1.875 1.333", "O 1.446 -0.845 -0.724", "F -1.628 -0.550 1.061", "F 1.069 -3.382 0.325", "N -0.976 1.747 -2.025", "O -1.090 1.971 0.775", "O -1.275 -0.978 -1.471", "O 1.619 1.722 0.392", "H -0.447 -1.048 1.598", "H 0.537 -0.922 -1.079", "H 0.681 1.890 0.644", "H 1.501 0.066 -0.357", "H -0.034 1.958 -2.370", "H -1.137 0.714 -2.041", "H -1.667 2.226 -2.612", "H -1.370 1.032 0.966", "H -1.525 -0.900 -0.510", "H -1.767 -1.730 -1.832", "H -1.564 2.541 1.398", "H 2.100 1.668 1.231", "H -1.066 2.052 -1.031"], "the products' complex": ["O 1.687 -0.601 0.764", "Si 2.201 0.903 0.319", "F 1.108 1.675 1.407", "F 1.462 1.706 -0.906", "O 1.260 -2.500 -1.141", "F 3.301 0.243 -0.770", "F 3.426 1.665 1.092", "N -1.386 2.344 0.375", "O -2.169 -0.303 -0.026", "O -0.609 -0.907 2.158", "O -0.876 -1.189 -2.214", "H 0.890 -0.661 1.354", "H 2.031 -2.549 -1.726", "H -3.104 -0.554 -0.067", "H -1.775 1.390 0.173", "H -2.009 2.847 1.017", "H -0.450 2.229 0.807", "H -1.300 2.878 -0.496", "H -1.746 -0.664 -0.853", "H 1.503 -1.838 -0.447", "H -1.245 -0.761 1.415", "H -0.724 -1.835 2.412", "H -1.383 -1.809 -2.760", "H -0.095 -1.707 -1.888"]}, "run_times": ["search by a learned potential (OrbMol-v2) plus a model of solvation (24 atoms): 652 s on 32 vCPUs (AMD EPYC).", "convergence of saddles, with the descents to their ends, by B3LYP-D4 in C-PCM water, in PySCF, 9 runs (24 atoms): 403 to 677 s each on 8 vCPUs (AMD EPYC).", "relaxation of the lowest candidates by B3LYP-D4 in C-PCM water, in PySCF, 5 runs (24 atoms): 188 to 408 s each on 8 vCPUs (AMD EPYC).", "vibrations by B3LYP-D4 in C-PCM water, in PySCF, 8 runs (17 to 24 atoms): 161 to 880 s each on 16 vCPUs (AMD EPYC, Intel Xeon).", "def2-TZVPD single points in PySCF, in four functionals in SMD water, and in ωB97M-V also in C-PCM and a vacuum, 17 runs (2 to 24 atoms): 11 to 949 s each on 4 vCPUs (AMD EPYC, Intel Xeon).", "search by a learned potential (OrbMol-v2) plus a model of solvation, 4 runs (2 to 7 atoms): 10 to 118 s each on 4 vCPUs (AMD EPYC).", "relaxation of the lowest candidates by B3LYP-D4 in C-PCM water, in PySCF, 5 runs (2 to 17 atoms): 12 to 150 s each on 4 vCPUs (AMD EPYC).", "vibrations by B3LYP-D4 in C-PCM water, in PySCF, 4 runs (2 to 7 atoms): 7 to 55 s each on 4 vCPUs (AMD EPYC).", "search by a learned potential (OrbMol-v2) plus a model of solvation (17 atoms): 483 s on 16 vCPUs (AMD EPYC)."]}